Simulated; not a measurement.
{"formula": "La2Be2GeO7", "space_group": "P-42_1m", "property": "elastic stiffness", "method": {"name": "r²SCAN, from the stresses under strains of about 1% with the atoms relaxed, at 0 K", "program": "dft", "known_error": "In our tests of r²SCAN on semiconductors and insulators without moments, the bulk modulus was typically 6% from the measured one (167 crystals), and the shear modulus 4%, mostly too high (57)."}, "notes": ["The constants are the independent ones, in Voigt's notation, with x along a and y in the plane of a and b.", "The first three moduli are a polycrystal's, as Hill's means of Reuss's and Voigt's bounds, and they give the sound speeds and the Debye temperature. The hydrostatic bulk modulus is a single crystal's, in the limit of zero pressure. The minimum conductivity is Cahill's estimate of what vibrations alone would carry in the same solid fully disordered, at high temperature, and isn't the crystal's.", "An elastically stable crystal can still have unstable vibrations.", "The remaining notes are on the crystal's structure and ground state.", "The gap in r²SCAN is typically 20 to 30% too narrow, by our tests."], "structure": {"cell": {"a": 7.682, "c": 4.959}, "sites": [["La", "4e", 0.1608, 0.6608, 0.498], ["Be", "4e", 0.3672, 0.8672, 0.0372], ["Ge", "2a", 0, 0, 0], ["O", "2c", 0, 0.5, 0.8357], ["O", "4e", 0.3577, 0.8577, 0.7191], ["O", "8f", 0.077, 0.1735, 0.803]], "relaxed_in": "r²SCAN", "starting_structure": "a measured one from the Crystallography Open Database"}, "values": {"bulk_modulus_GPa": 152, "shear_modulus_GPa": 75.5, "young_modulus_GPa": 194, "poisson_ratio": 0.29, "elastically_stable": true, "elastic_constants_GPa": {"C11": 263, "C12": 113, "C13": 96.1, "C33": 235, "C44": 70.9, "C66": 84.7}, "density_g_per_cm3": 5.45, "hydrostatic_bulk_modulus_GPa": 151, "bulk_modulus_bounds_GPa": [151, 152], "shear_modulus_bounds_GPa": [75.2, 75.7], "universal_anisotropy_index": 0.04, "bulk_over_shear_modulus": 2.01, "young_moduli_along_x_y_z_GPa": [200, 200, 185], "linear_compressibilities_along_x_y_z_per_TPa": [1.99, 1.99, 2.64], "longitudinal_sound_speed_km_per_s": 6.8, "transverse_sound_speed_km_per_s": 3.72, "mean_sound_speed_km_per_s": 4.15, "debye_temperature_K": 537, "minimum_lattice_thermal_conductivity_W_per_m_K": 1.5}, "ground_state": {"method": "r²SCAN", "program": "dft", "energy_above_hull_meV_per_atom": 0, "magnetic_order": "none"}, "run_times": {"this_property": ["r²SCAN relaxation in a fixed cell for the elastic constants, 5 runs (24 atoms, 72 k-points): from 19 s (4 steps) to 39 s (5 steps) on 16 vCPUs (AMD EPYC), summing to 2.4 min."]}}